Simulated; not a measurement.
{"formula": "MgB2", "space_group": "P6/mmm", "property": "phonon spectrum", "method": {"name": "harmonic phonons by finite displacements in r²SCAN", "program": "The DFT code for the forces and phonopy 4.13 for the interpolation, with our own scripts for the force constants and sums", "known_error": "In our tests on crystals that r²SCAN makes metals without moments, the entropy at 298 K was typically 2% from the measured one and at worst 13% too low (13 crystals), the highest optical frequency at Γ, without any longitudinal shift, typically 4% and at worst 14% (14), and the zone's boundary wasn't tested."}, "notes": ["The force constants are from frozen waves at 12 distinct wavevectors, on a superlattice that is at least 12 Å across.", "The electrons are smeared by 0.15 eV, which weakens any anomaly that comes from the Fermi surface.", "The sums over the modes are given whether or not the crystal survives to each temperature, and leave out anharmonicity, thermal expansion and the electrons' part.", "The k-points can move a metal's low modes far: in our tests a denser mesh raised one by half in one metal, and made a large imaginary one real in another.", "An instability that the Fermi surface causes between the calculated wavevectors could be missed, as could a weak one to a uniform strain.", "The Debye temperature is that of a Debye spectrum with the same mean frequency, and can lie far from the usual one, which rests on the sound waves.", "The dispersion's lines are in the reciprocal axes of the conventional cell, and run from Γ up to the wave that doubles the primitive cell. A point with * is interpolated, which is least sure for the lowest branches, and can make a real mode imaginary."], "values": {"has_imaginary_modes": false, "highest_frequency_cm-1": 817, "optical_frequencies_at_gamma_cm-1": [342, 342, 403, 547, 547, 709], "frequencies_at_zone_boundary_cm-1": {"A": [232, 232, 235, 235, 323, 397, 499, 499, 646], "M": [260, 266, 338, 434, 478, 501, 721, 728, 776], "L": [264, 274, 318, 480, 499, 537, 737, 762, 776]}, "dispersion_cm-1": {"(ζ, 0, 0)": {"ζ = 0": [0, 0, 0, 342, 342, 403, 547, 547, 709], "ζ = 1/8*": [90, 133, 187, 365, 391, 398, 601, 605, 706], "ζ = 1/4": [171, 210, 283, 382, 411, 521, 676, 698, 709], "ζ = 3/8*": [242, 248, 326, 381, 453, 593, 652, 730, 778], "ζ = 1/2": [260, 266, 338, 434, 478, 501, 721, 728, 776]}, "(ζ, ζ, 0)": {"ζ = 0": [0, 0, 0, 342, 342, 403, 547, 547, 709], "ζ = 1/6*": [194, 231, 297, 377, 460, 539, 662, 723, 746], "ζ = 1/4": [260, 271, 320, 398, 567, 585, 656, 769, 799], "ζ = 1/3*": [271, 303, 303, 477, 477, 699, 731, 731, 781], "ζ = 1/2": [260, 266, 338, 434, 478, 501, 721, 728, 776]}, "(0, 0, ζ)": {"ζ = 0": [0, 0, 0, 342, 342, 403, 547, 547, 709], "ζ = 1/8*": [61, 61, 117, 334, 334, 408, 547, 547, 704], "ζ = 1/4": [122, 122, 215, 312, 312, 414, 537, 537, 687], "ζ = 3/8*": [181, 181, 278, 278, 289, 408, 514, 514, 660], "ζ = 1/2": [232, 232, 235, 235, 323, 397, 499, 499, 646]}}, "density_of_states": {"bin_width_cm-1": 50, "percent_of_modes": [0, 0, 1, 2, 6, 18, 8, 4, 8, 7, 6, 6, 6, 7, 12, 8, 2]}, "mean_frequency_cm-1": 486, "mean_frequency_by_element_cm-1": {"Mg": 282, "B": 588}, "debye_temperature_of_the_mean_frequency_K": 932, "widest_gap_cm-1": 0, "zero_point_energy_meV_per_atom": 90.3, "vibrational_free_energy_meV_per_atom": {"50 K": 90, "100 K": 90, "200 K": 87, "298 K": 78, "600 K": 19, "1000 K": -110}, "vibrational_entropy_J_per_K_mol_atoms": {"50 K": 0.1, "100 K": 1.2, "200 K": 6.0, "298 K": 11.4, "600 K": 25.0, "1000 K": 36.7}, "isochoric_heat_capacity_J_per_K_mol_atoms": {"50 K": 0.4, "100 K": 3.5, "200 K": 11.0, "298 K": 16.1, "600 K": 22.0, "1000 K": 23.8}, "isochoric_specific_heat_at_298_K_J_per_g_K": 1.05, "mean_on_site_force_constant_N_per_m": {"Mg": 120, "B": 235}, "rms_displacement_along_one_axis_at_298_K_Å": {"Mg": 0.07, "B": 0.064}, "rms_displacement_along_one_axis_at_0_K_Å": {"Mg": 0.051, "B": 0.054}, "rms_displacement_by_axis_at_298_K_Å": {"Mg": {"c": 0.072, "perpendicular to c": 0.069}, "B": {"c": 0.071, "perpendicular to c": 0.06}}}, "measured": ["Measured: Debye temperature 750 K (AlB2 type, calorimetric, specific heat).", "Measured: Debye temperature 900 K (calorimetric, specific heat).", "Measured: Debye temperature 920 K (calorimetric, effective value from 300 K specific heat).", "Measured: heat capacity 11.43 cal/(mol K) (293 K).", "Measured: heat capacity 47.8 J/(mol K) (298 K).", "Measured: standard entropy 8.6 cal/(mol K) (298 K)."], "structure": {"cell": {"a": 3.068, "c": 3.514}, "sites": [["Mg", "1a", 0, 0, 0], ["B", "2d", "1/3", "2/3", 0.5]], "relaxed_in": "r²SCAN", "starting_structure": "a measured one from the Crystallography Open Database"}, "ground_state": {"method": "r²SCAN", "program": "dft", "energy_above_hull_meV_per_atom": 0, "magnetic_order": "none"}, "notes_on_the_results": {"notes": ["The zone's boundary is listed only where a wave doubles the cell. The softest mode there has 100% of its kinetic energy on Mg, and moves the atoms mostly perpendicular to c. Mg moves furthest.", "The spectrum has no gap wider than 6 cm⁻¹."]}, "run_times": {"this_property": ["r²SCAN single point (3 atoms, 6,400 k-points): 2 s on 4 vCPUs (Intel Xeon).", "r²SCAN single point, 26 runs: from 7 s (3 atoms, 6,400 k-points) to 83 s (12 atoms, 1,600 k-points) on 16 vCPUs, summing to 12 min.", "phonopy, phonon spectrum and thermal properties from given force constants (3 atoms): 2 s on 4 vCPUs (AMD EPYC).", "phonopy, phonon density of states from given force constants (3 atoms): 1 s on 4 vCPUs (AMD EPYC).", "phonopy, phonon dispersion from given force constants (3 atoms): 1 s on 4 vCPUs (AMD EPYC).", "Together these used 3.2 vCPU-hours."]}}